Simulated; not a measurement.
{"formula": "C5H10Cl2CuN4", "space_group": "P-1", "property": "refractive index and optical absorption", "method": {"name": "r²SCAN+rVV10 by independent particles, moved to HSE06's gap, without excitons, local fields, phonons or spin–orbit coupling", "program": "dft", "known_error": "We have no test on magnets, and in our tests on 54 other crystals with direct gaps over 1.2 eV, it missed the refractive index measured below the gap by 3% on average."}, "notes": ["The onsets share the error of HSE06's gap. In our tests on 44 magnetic insulators of 3d metals, HSE06 missed the measured gap, mostly an edge of absorption, by 0.7 eV on average, and was usually too wide.", "Coordinates of k are in the reciprocal axes of the conventional cell.", "The remaining notes are on the crystal's structure and ground state.", "r²SCAN binds monovalent Cu in halides too weakly against divalent Cu and the metal, by 0.3 to 0.5 eV for each Cu atom in our tests against measurement. So it makes the real CuCl, CuBr and CuI unstable, and halides with less Cu too stable.", "Without a U, the gap in r²SCAN+rVV10 of a compound with moments on an open d shell can be several times too narrow.", "r²SCAN+rVV10 can choose the wrong magnetic order, or give one to a crystal that really has none."], "caution": "Some of these results are doubtful; see the notes after them.", "values": {"refractive_index_at_long_wavelengths": 1.66, "electronic_permittivity": 2.76, "refractive_index_at_589_nm": 1.69, "refractive_index_at_589_nm_by_polarisation": {"at 21° from c": 1.55, "at 33° from b": 1.73, "at 30° from a": 1.78}, "birefringence_at_long_wavelengths": 0.202, "birefringence_at_589_nm": 0.227, "abbe_number": 33, "onset_of_direct_absorption_at_1_per_μm_eV": 3.93, "onset_above_band_gap_eV": 0.8, "onset_of_direct_absorption_at_10_per_μm_eV": 4.19, "direct_absorption_at_589_nm_per_μm": 0, "efficiency_of_an_ideal_solar_cell_0.5_μm_thick_by_direct_absorption_percent": 0.5}, "structure": {"cell": {"a": 5.977, "b": 9.313, "c": 9.487, "alpha": 107.23, "beta": 106.52, "gamma": 97.24}, "sites": [["Cu", "2i", 0.226, 0.4094, 0.4933], ["C", "2i", 0.0781, 0.7237, 0.0279], ["C", "2i", 0.0588, 0.1897, 0.8755], ["C", "2i", 0.1333, 0.2767, 0.7768], ["C", "2i", 0.2754, 0.154, 0.9782], ["C", "2i", 0.415, 0.1224, 0.3925], ["N", "2i", 0.0347, 0.0863, 0.2844], ["N", "2i", 0.1086, 0.9605, 0.2363], ["N", "2i", 0.2292, 0.1914, 0.3844], ["N", "2i", 0.3432, 0.9759, 0.3], ["H", "2i", -0.0222, 0.2995, 0.7002], ["H", "2i", 0.044, 0.3835, 0.0577], ["H", "2i", 0.1401, 0.7902, 0.9633], ["H", "2i", 0.2312, 0.6967, 0.1015], ["H", "2i", 0.2299, 0.2124, 0.7076], ["H", "2i", 0.2211, 0.0827, 0.0409], ["H", "2i", 0.2534, 0.3879, 0.8546], ["H", "2i", 0.3765, 0.0948, 0.9095], ["H", "2i", 0.3913, 0.2631, 0.0646], ["H", "2i", 0.4028, 0.8194, 0.5357], ["Cl", "2i", 0.1663, 0.6264, 0.655], ["Cl", "2i", 0.4009, 0.5465, 0.3312]], "relaxed_in": "r²SCAN+rVV10", "starting_structure": "a measured one from the Crystallography Open Database"}, "ground_state": {"method": "r²SCAN+rVV10", "program": "dft", "energy_above_hull_meV_per_atom": 276, "magnetic_order": "ferromagnetic", "kind_of_order_is_decided_in_this_method": false}, "notes_on_the_results": {"notes": ["Every transition is moved up by 1.97 eV, which makes the least direct gap 3.28 eV, as in HSE06. The band gap in HSE06 is 3.13 eV, and without a phonon or the flip of a spin nothing is absorbed between the two.", "The transition across r²SCAN+rVV10's least direct gap, at the zone-boundary point k = (0, 0.5, 0), is forbidden or nearly so: its Kane energy 2|p|²/m is under 0.01 eV. No transition at that point up to 3.0 eV higher has a mean Kane energy of 1 eV.", "Direct absorption that is under 1 per μm, but can still matter in a thick piece, begins at the least direct gap of 3.28 eV.", "Some polarisation reaches 1 per μm at 3.48 eV, but from 3.66 to 3.91 eV none does, and only at 5.56 eV do they all. The first polarisation lies at 39° from c and the last at 35° from c, 74° apart. In between, the strongest absorption falls back to 0.11 per μm, at 3.87 eV.", "Up to 10 eV, the mean ε₂, smoothed, has 6 peaks, of which the lowest in energy and the most prominent are 0.52 at 4.3 eV, 1.2 at 5.2 eV, 0.90 at 6.5 eV and 1.5 at 7.7 eV.", "Sunlight (AM1.5G) offers 1.2 mA/cm² above the band gap of 3.13 eV, of which a film 500 nm thick on a mirror, with no reflection at its front, absorbs 0.2 by direct transitions. With only the radiative loss of a perfect absorber with that gap, a film's efficiency would be 0.5%. That is as uncertain as the absorption near the edge.", "The shift exceeds the gap that it corrects, so the strength of the absorption near the edge is uncertain. Where that absorption is strong, the index is uncertain too, even at long wavelengths. In a magnet one shift for all transitions is crude, and those within an ion's own shell, which colour many such crystals, are missing. Local fields would lower the index and the absorption most for light polarised perpendicular to its chains.", "A weaker band lies below the main absorption, and the onset at 1 per μm may be either's.", "The remaining notes are on the crystal's structure and ground state.", "Its volume ends 7% smaller than in the measured structure from which it began. The calculation leaves out thermal and zero-point expansion.", "The magnetic order is undecided, since the lowest states are too close to rank with confidence."]}, "run_times": {"this_property": ["HSE06 single point with band energies (44 atoms, 16 k-points, bands at 4 k-points, spin-polarised): 69 s on 16 vCPUs (AMD EPYC).", "r²SCAN+rVV10 single point with independent-particle optics, 2 runs (44 atoms, 96 k-points, spin-polarised): 1.7 min (1 k-point for the optics, 54 empty bands) and 22 min (111 empty bands) on 16 vCPUs (AMD EPYC).", "Together these used 6.7 vCPU-hours."]}}